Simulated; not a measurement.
{"formula": "TlPb2Cl6", "space_group": "P4_2/mnm", "property": "Bader charges", "method": {"name": "r²SCAN+rVV10, with Bader's analysis of the density", "program": "our DFT code", "known_error": "In our tests on over 100 crystals, our DFT code's and VASP's mean charges of an element differed by 0.01 e in the median, and by about 0.3 e at most, in perchlorates, where our DFT code's match a calculation with all the electrons."}, "notes": ["A Bader charge is not an oxidation state: in a salt it's usually smaller, and in an alloy it also counts how the atoms share the space.", "Our own script averages the atoms' charges, and gives any maximum of the density on a bond between two like atoms of a non-metal or metalloid to those atoms.", "Electrons between the atoms, as in an electride, count as an atom's unless the density has a maximum there.", "The values leave out spin–orbit coupling.", "The remaining notes are on the crystal's structure and ground state.", "Without a U, r²SCAN+rVV10 can turn an insulating oxide or halide with moments into a metal.", "r²SCAN+rVV10 can give a metal moments that are too large, or that the real one lacks, and can choose the wrong order."], "caution": "The crystal's structure or ground state is in some doubt; see the notes after the results.", "values": {"mean_charges_e": {"Tl": 1.05, "Pb": 1.36, "Cl": -0.63}, "mean_basin_volumes_Å3": {"Tl": 23.6, "Pb": 24.3, "Cl": 34.7}}, "structure": {"cell": {"a": 6.687, "c": 12.924}, "sites": [["Tl", "2a", 0, 0, 0], ["Pb", "4e", 0, 0, 0.3333], ["Cl", "4f", 0.2973, 0.2973, 0], ["Cl", "8j", 0.3004, 0.3004, 0.3367]], "relaxed_in": "r²SCAN+rVV10", "starting_structure": "a calculated one from the Alexandria database"}, "ground_state": {"method": "r²SCAN+rVV10", "program": "our DFT code", "energy_above_hull_meV_per_atom": 126, "magnetic_order": "antiferromagnetic", "kind_of_order_is_decided_in_this_method": false}, "notes_on_the_results": {"notes": ["The basins leave out 3% of the cell, where the density is under 0.001 electrons per bohr³.", "The remaining notes are on the crystal's structure and ground state.", "The magnetic order is undecided, since the lowest states are too close to rank with confidence."]}, "run_times": {"this_property": ["Our DFT code, r²SCAN+rVV10 single point with Bader charges (36 atoms, 96 k-points, spin-polarised): 75 s on 16 vCPUs (AMD EPYC)."]}}